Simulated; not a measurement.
{"formula": "La2Si2O7", "space_group": "P-1", "property": "point defect", "of": {"defect": "As on Si's site", "site": ["Si", "2i", 0.1625, 0.8141, 0.0885]}, "method": {"name": "r²SCAN supercell at one k-point, searched from several starting structures in PBEsol, relaxed in VASP, given its energies by single points in our DFT code, corrected for its size, and set against HSE06's band edges, with VASP's changes of energy in a larger supercell of 176 atoms", "program": "VASP 6.6.1 for the supercells' structures, with our DFT code for their energies, our DFT code for the band edges and the permittivity, and pydefect 0.10.1 for the correction", "known_error": "Twenty donors' levels were 0.15 eV from measured ones on average, but the seven deeper than 0.1 eV were 0.4 off and the worst 1.4; formation energies were 0.5 eV off for Schottky and Frenkel pairs, nearly all in halides, and a like calculation of neutral oxygen vacancies was 0.8 eV off; those tests had no larger supercell. All those tests but the oxygen vacancies' had VASP's energies for the supercells, and not our DFT code's. The cells weren't relaxed again in our DFT code, which would usually change the energies only slightly."}, "notes": ["Only the nearest neighbours are listed, so longer bonds may be left out. An element's sites are numbered in the order in which the structure lists them. HSE06 often makes so wide a gap too narrow, by a few tenths of an eV or, in the widest, by over 2 eV, so levels may lie further from one edge or both than is given, and one just inside the true gap may be missed. The edges' error also passes into the formation energies of charged states, and of those with a shallow or localised carrier.", "The remaining notes are on the crystal's structure and ground state.", "The gap in r²SCAN is typically 20 to 30% too narrow, by our tests."], "caution": "Some of these results are doubtful; see the notes after them.", "values": {"host_band_gap_eV": 6.84, "stable_charges": [1, -1, -3], "transition_levels": [{"charges": "+1/-1", "above_valence_band_eV": 3.77, "below_conduction_band_eV": 3.07}, {"charges": "-1/-3", "above_valence_band_eV": 5.18, "below_conduction_band_eV": 1.66}], "formation_energy_with_fermi_level_at_valence_band_top_eV": {"+1": -2.62, "0": 1.92, "-1": 4.92, "-2": 10.64, "-3": 15.28}, "formation_energy_with_fermi_level_in_mid_gap_eV": 0.79, "growth_for_these_energies": {"favours_the_defect": "most", "chemical_potentials_from_elements_at_0_K_eV": {"As": 0.0, "Si": -4.72}, "in_equilibrium_with": ["solid LaAsO₃ from the Materials Project", "solid LaAsO₄ from the Materials Project"]}}, "structure": {"cell": {"a": 6.82, "b": 6.875, "c": 12.517, "alpha": 82.84, "beta": 88.3, "gamma": 88.88}, "sites": [["La", "2i", 0.0809, 0.3337, 0.1558], ["La", "2i", 0.2377, 0.7152, 0.3517], ["La", "2i", 0.3226, 0.2631, 0.8615], ["La", "2i", 0.3692, 0.8671, 0.6394], ["Si", "2i", 0.1625, 0.8141, 0.0885], ["Si", "2i", 0.1634, 0.1942, 0.4118], ["Si", "2i", 0.2268, 0.3956, 0.6068], ["Si", "2i", 0.4302, 0.7844, 0.8962], ["O", "2i", 0.0037, 0.3266, 0.9517], ["O", "2i", 0.0182, 0.8663, 0.6546], ["O", "2i", 0.0608, 0.9817, 0.1499], ["O", "2i", 0.0766, 0.4155, 0.7086], ["O", "2i", 0.0926, 0.2832, 0.5242], ["O", "2i", 0.2937, 0.6384, 0.8385], ["O", "2i", 0.2974, 0.3521, 0.3363], ["O", "2i", 0.2995, 0.9035, 0.9827], ["O", "2i", 0.3035, 0.5971, 0.5423], ["O", "2i", 0.3085, 0.67, 0.1655], ["O", "2i", 0.3072, 0.0053, 0.447], ["O", "2i", 0.3804, 0.3151, 0.045], ["O", "2i", 0.4026, 0.2505, 0.6531], ["O", "2i", 0.4886, 0.9621, 0.8039]], "relaxed_in": "r²SCAN", "starting_structure": "a measured one from the Crystallography Open Database"}, "ground_state": {"method": "r²SCAN", "program": "our DFT code", "energy_above_hull_meV_per_atom": 0, "magnetic_order": "none"}, "notes_on_the_results": {"notes": ["Charges from +1 to −3 were calculated, in a supercell of 88 atoms whose images lie 9.6 Å apart. There, at one mean-value k-point, away from Γ, VASP relaxed 86 defect structures with PBEsol, and then, with r²SCAN, the best at each charge that the defect held. A relaxation stops, often at its first step in the second functional, once it is predicted to gain under 4 meV more in the first or 8 meV in the second, and that gain is counted. One that runs out of steps may have up to 50 meV left. The size correction (after Kumagai and Oba) uses a static permittivity of 12.8 to 15.3 by axis. Each of three sites of Si had its own search through the charges. The numbers here are for the site Si1, on which the defect costs least in r²SCAN, to within 0.05 eV, at a charge of −1. Of the four sites that Si has, only three were calculated.", "Aligned by the mean electrostatic potential, HSE06's valence-band top lies 0.76 eV below r²SCAN's, and its conduction-band bottom 0.64 eV above r²SCAN's, whose gap is 5.44 eV with the supercell's settings. Unless it is said below, a deep level stays put while those edges move, so its depth changes by that edge's shift.", "The formation energies and levels are from single points in our DFT code with r²SCAN, at the same k-point, on the structures that VASP relaxed: the perfect cell's and the defect's at charges of +1, 0, −1, −2 and −3. The elements' energies are our DFT code's too, as the chemical potentials are. The structures, the spins, the orbitals that decide which states count and the changes in the larger supercell are VASP's. So are r²SCAN's own gap and band edges above. Any other structure's energy is VASP's, plus the two codes' difference at the nearest of those charges.", "With r²SCAN, VASP also relaxed the states that are stable or nearly so in a larger supercell, of 176 atoms whose images lie 13.8 Å apart, and corrected them likewise. That changed their energies by −0.02 eV at +1, +0.01 eV at 0, +0.06 eV at −1, −0.03 eV at −2 and −0.03 eV at −3. The results include those changes, while the structures and any other state's energy are the first cell's. Counting from the valence-band top, the first cell alone gave (+1/−1) at 3.73 eV; (−1/−3) at 5.23 eV.", "The level (+1/−1) takes more than one electron at once (negative U), and there the charge 0 lies 0.77 eV higher. The level (−1/−3) takes more than one electron at once (negative U), and there the charge −2 lies 0.55 eV higher.", "At a charge of +1, it has 4 O at 1.66 to 1.73 Å, where Si had 4 O at 1.60 to 1.66 Å. At a charge of −1, it has 3 O at 1.77 to 1.82 Å, where Si had 4 O at 1.60 to 1.66 Å (of which 1 O is now 2.78 Å away), and lies 0.3 Å off the site, and one O atom has moved 1.4 Å away from the defect's site. At a charge of −3, it has 2 O at 1.85 Å, where Si had 4 O at 1.60 to 1.66 Å (of which 2 O are now 3.02 to 3.39 Å away), and lies 0.5 Å off the site, and one O atom has moved 2.1 Å away from the defect's site.", "Much of the conduction-band bottom lies on La, whose 4f levels r²SCAN misplaces, so the defect's levels are less sure than usual.", "The levels on the other sites are only for information, and are from r²SCAN's energies in the first supercell, counted from HSE06's valence-band top. On Si4 it costs 0.23 eV more in mid-gap, and has (+1/−1) at 3.67 eV; (−1/−3) at 5.42 eV. On Si2 it costs 0.39 eV more in mid-gap, and has (+1/−1) at 3.59 eV; (−1/−3) at 5.17 eV.", "O₂ is taken as no richer than at 1000 K and 1 bar, and all else is at 0 K. With the Fermi level less than 2.62 eV above the valence-band top, or less than 1.92 eV below the conduction-band bottom, its energy is below zero, so it would form until it had pushed the Fermi level back."]}, "run_times": {"this_property": ["Our DFT code, r²SCAN single point, 7 runs: from 25 s (44 atoms, 16 k-points) to 2.8 min (88 atoms, 1 k-point, spin-polarised, charged cell) on 4 vCPUs (Intel Xeon), summing to 7.6 min.", "Our DFT code, HSE06 single point with band energies (44 atoms, 12 k-points, bands at 8 k-points): 15 min on 16 vCPUs (AMD EPYC).", "Our DFT code, r²SCAN single point with band energies (44 atoms, 36 k-points, bands at 4 k-points): 16 s on 16 vCPUs (AMD EPYC).", "Our DFT code, r²SCAN DFPT Γ-point phonons, permittivity and Born charges with their ground state (44 atoms, 16 k-points, further k-points of its own for the field's response): 1.8 min on 16 vCPUs (AMD EPYC).", "pydefect, finite-size charge corrections, 93 runs: 2 to 4 s each on 4 vCPUs, summing to 3.8 min.", "Its runs, timed or not, include those on the perfect crystal, and any on an element, but not those behind its hull of competing phases."]}}